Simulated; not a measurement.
{"title": "The resistivity that dilute Pd adds to MoSi2", "method": "Plane-wave PAW DFT in our DFT code, at 570 eV with a Fermi–Dirac smearing of 0.1 eV. In a small cell of 81 sites, r²SCAN relaxed each defect from one or more shaken starts with no symmetry, and the lowest end was searched for lower electronic and magnetic states in each functional but LAK, which is run without spin, and only where r²SCAN finds no moment. A moment that gains under 0.01 eV is dropped. That form, and up to two within 0.2 eV of it, were then relaxed with their symmetry held in a large cell of 225 sites at the crystal's own lattice, which chose between them. The resistivity is that of a lone defect in the infinite metal, to all orders in the large cell's self-consistent potential (on 4×4×4 k-points), and is averaged over its equivalent sites and orientations. One at.% is one defect for each 100 of the crystal's atoms. PBEsol, RPBE and LAK take the same structure, scaled to their own volume of the crystal. It's the cold, dilute limit, with no phonons, clusters or Kondo effect, and with no spin–orbit coupling unless that is named.", "our tests": "In our r²SCAN tests on about ten symmetric defects in six good metals, a denser mesh or a smearing of 0.04 eV changed the resistivity by at most 2%, and a cell of half the size by at most 4% (or 5% for one very weak scatterer). On 28 impurities' places, about twice as many fresh starts of the same kinds found nothing lower by more than about 0.01 eV, but other kinds of start often did. The functionals' spread is no bound on the error. Where H, B, C, N, O, F, P, S, Cl or Ar stands for a host atom, it was also searched from farther off that site. That found a lower form or pair at about one site in five, as their records say. Other guests had that search only in a few roomy hosts. About 600 of the searched sites also had a wider search in VASP, which led to a still lower form or pair at about 4% of them, so some of the rest probably have one too.", "lab check": "This method passed its lab check on elemental metals. The main method differed from the measured residual resistivities of 67 solutes and vacancies, in 12 elemental metals, by 30% on average, where our limit for passing is 35%. The 6 vacancies were off by a factor of 1.6 on average (5 too high), and the 12 solutes in cobalt by a factor of 1.6 on average (11 too low). The worst was a magnetic solute, too low by a factor of 4.9 in r²SCAN, but within a quarter in three other functionals. The main method differed from 6 less certain values, among them Ru's only two, by a factor of 2.3 on average. We found no measurement for Rh, Ir or a compound.", "host": {"formula": "MoSi2", "structure": "C11b", "space group": "I4/mmm (139)", "a, b and c in r²SCAN, Å": [3.202, 3.202, 7.819]}, "defects": [{"defect": "Pd on the Mo site", "the added resistivity in the dilute limit, in µΩ·cm per at.%, as a mean over directions": {"r²SCAN": 136.0, "PBEsol": 113.0, "RPBE": 110.0, "LAK": 160.0}, "the methods' range, as % of their mean": 39, "that resistivity along each axis, in r²SCAN": {"a": 165.0, "c": 78.0}, "that resistivity from the small cell, in r²SCAN": {"relaxed": 123.0, "with the host's atoms left on their sites": 116.0}, "the relaxed defect, in r²SCAN": {"nearest atoms' distances from it, Å (and those of their sites in the perfect crystal)": ["8 Si at 2.64 (2.60)", "2 Si at 2.68 (2.62)", "4 Mo at 3.22 (3.20)"], "largest move of a host atom, Å": 0.06, "swelling of the crystal at a fixed number of sites, Å³, from the stress": 2.3, "Bader charge, e": -0.63, "host atoms' median Bader charges, e": {"Mo": 0.15, "Si": -0.08}}, "search": {"starts": 1}, "doubts": ["Some of these results are doubtful; see the notes after them."], "notes_on_the_results": {"doubts": ["Defects add very much in this crystal, as they do in semimetals. The value is only the slope at vanishing concentration, with the pure, cold crystal's Fermi level. A whole at.% would shift and blur the bands, and may add far less, as it may at room temperature."]}}, {"defect": "Pd on the Si site", "the added resistivity in the dilute limit, in µΩ·cm per at.%, as a mean over directions": {"r²SCAN": 211.0, "PBEsol": 162.0, "RPBE": 178.0, "LAK": 284.0}, "the methods' range, as % of their mean": 58, "that resistivity along each axis, in r²SCAN": {"a": 240.0, "c": 152.0}, "that resistivity from the small cell, in r²SCAN": {"relaxed": 346.0, "with the host's atoms left on their sites": 378.0}, "the relaxed defect, in r²SCAN": {"nearest atoms' distances from it, Å (and those of their sites in the perfect crystal)": ["4 Si at 2.49 (2.58)", "1 Si at 2.57 (2.66)", "1 Mo at 2.69 (2.53)", "4 Mo at 2.76 (2.65)"], "largest move of a host atom, Å": 0.16, "distance from the site's middle, Å": 0.09, "swelling of the crystal at a fixed number of sites, Å³, from the stress": 5.9, "Bader charge, e": -0.78, "host atoms' median Bader charges, e": {"Mo": 0.16, "Si": -0.08}}, "search": {"starts": 1}, "doubts": ["Some of these results are doubtful; see the notes after them."], "notes_on_the_results": {"doubts": ["Defects add very much in this crystal, as they do in semimetals. The value is only the slope at vanishing concentration, with the pure, cold crystal's Fermi level. A whole at.% would shift and blur the bands, and may add far less, as it may at room temperature.", "The small cell's value is 64% higher, so the large one's may not have converged.", "In r²SCAN, PBEsol, RPBE and LAK the program warns that the defect's disturbance fills the supercell."]}}], "where it sits": {"about": "Each place's energy over the lowest one's, in eV, with any host atom that it replaces returned to the crystal. Vibrations are left out, and this doesn't say how much dissolves. The energies depend on the host's chemical potentials, and are given at the two outer bounds, where one of its own point defects costs nothing. A compound that forms a second phase first can stop an eV or more short of either. A functional is left out if those defects lack it, or if in it they would form by themselves. A place that is lowest at both bounds is lowest at any composition, and otherwise these don't settle it.", "at the bound that is rich in Mo": {"on the Mo site": {"r²SCAN": 3.67, "PBEsol": 3.64, "RPBE": 3.42}, "on the Si site": {"r²SCAN": 0.0, "PBEsol": 0.0, "RPBE": 0.0}}, "at the bound that is rich in Si": {"on the Mo site": {"r²SCAN": 0.0, "PBEsol": 0.0, "RPBE": 0.0}, "on the Si site": {"r²SCAN": 5.18, "PBEsol": 4.99, "RPBE": 4.61}}, "halfway between those": {"on the Mo site": {"r²SCAN": 0.0, "PBEsol": 0.0, "RPBE": 0.0}}}, "series": ["The resistivity of Pd in place of an atom in conductors for wiring (those whose own defects typically add over 60 µΩ·cm per at.%)", "The resistivity of foreign atoms on the Mo site of MoSi2", "The resistivity of foreign atoms on the Si site of MoSi2"], "structures, in r²SCAN": {"crystal": {"primitive vectors, Å": [[0.0, -3.2017, 0.0], [-3.2017, 0.0, 0.0], [1.6009, -1.6009, -3.9094]], "atoms, Å": ["Mo 0 0 0", "Si -1.6009 -1.6009 -1.288", "Si 0 -3.2017 -2.6215"], "supercell, in primitive vectors": [[0, 5, 0], [-5, 0, 0], [-4, 4, 3]]}, "Pd on the Mo site": {"place in the crystal, Å": [0.0, 0.0, 0.0], "nearest atoms, from there": ["Pd 0 0 0", "Si 1.629 1.629 1.289", "Si -1.629 1.629 1.289", "Si 1.629 -1.629 1.289", "Si -1.629 -1.629 1.289", "Si -1.629 1.629 -1.289", "Si 1.629 1.629 -1.289", "Si -1.629 -1.629 -1.289", "Si 1.629 -1.629 -1.289", "Si 0 0 2.677", "Si 0 0 -2.677", "Mo 0 -3.223 0", "Mo 0 3.223 0", "Mo -3.223 0 0", "Mo 3.223 0 0", "Si 0 3.204 2.61", "Si -3.204 0 2.61", "Si 3.204 0 2.61", "Si 0 -3.204 2.61", "Si 0 3.204 -2.61", "Si -3.204 0 -2.61", "Si 3.204 0 -2.61", "Si 0 -3.204 -2.61"]}, "Pd on the Si site": {"place in the crystal, Å": [-1.601, -1.601, -1.288], "nearest atoms, from there": ["Pd 0 0 -0.089", "Si 0 0 2.481", "Si 1.536 1.536 -1.31", "Si -1.536 1.536 -1.31", "Si 1.536 -1.536 -1.31", "Si -1.536 -1.536 -1.31", "Mo 1.667 -1.667 1.339", "Mo -1.667 -1.667 1.339", "Mo 1.667 1.667 1.339", "Mo -1.667 1.667 1.339", "Mo 0 0 -2.778", "Si 0 -3.165 0.011", "Si 0 3.165 0.011", "Si -3.165 0 0.011", "Si 3.165 0 0.011", "Si 0 3.2 2.585", "Si 3.2 0 2.585", "Si -3.2 0 2.585", "Si 0 -3.2 2.585", "Mo 0 3.214 -2.628", "Mo -3.214 0 -2.628", "Mo 3.214 0 -2.628", "Mo 0 -3.214 -2.628", "Si 1.597 1.597 3.904", "Si -1.597 1.597 3.904", "Si 1.597 -1.597 3.904", "Si -1.597 -1.597 3.904"]}}, "run_times": ["r²SCAN relaxation of the perfect crystal in our DFT code (3 atoms): 12 s on 8 vCPUs (AMD EPYC).", "r²SCAN relaxations from several starts, without symmetry, in our DFT code, 2 runs (81 atoms): 361 to 624 s each on 16 vCPUs (AMD EPYC, Intel Xeon 6975P-C).", "r²SCAN search for lower electronic states in our DFT code, 2 runs (81 atoms): 259 to 880 s each on 16 vCPUs (AMD EPYC, Intel Xeon Platinum 8488C).", "PBEsol stresses of the perfect crystal, for its volume, in our DFT code (3 atoms): 15 s on 8 vCPUs (AMD EPYC).", "PBEsol search for lower electronic states in our DFT code, 2 runs (81 atoms): 114 to 216 s each on 16 vCPUs (AMD EPYC, Intel Xeon).", "RPBE stresses of the perfect crystal, for its volume, in our DFT code (3 atoms): 17 s on 8 vCPUs (AMD EPYC).", "RPBE search for lower electronic states in our DFT code, 2 runs (81 atoms): 102 to 204 s each on 16 vCPUs (AMD EPYC, AMD EPYC 9R45).", "r²SCAN relaxation in our DFT code, 2 runs (225 atoms): 140 to 631 s each on 16 vCPUs (AMD EPYC, Intel Xeon).", "r²SCAN residual resistivity in our DFT code, 6 runs (81 to 225 atoms): 123 to 1,228 s each on 16 vCPUs (AMD EPYC, Intel Xeon, Intel Xeon 6975P-C).", "PBEsol residual resistivity in our DFT code, 2 runs (225 atoms): 543 to 1,576 s each on 16 vCPUs (Intel Xeon, Intel Xeon Platinum 8488C).", "RPBE residual resistivity in our DFT code, 2 runs (225 atoms): 261 to 716 s each on 16 vCPUs (AMD EPYC, AMD EPYC 9755).", "LAK stresses of the perfect crystal, for its volume, in our DFT code (3 atoms): 19 s on 8 vCPUs (AMD EPYC).", "LAK residual resistivity in our DFT code, 2 runs (225 atoms): 519 to 716 s each on 16 vCPUs (AMD EPYC, Intel Xeon).", "r²SCAN single point on the perfect supercell in our DFT code, 2 runs (81 to 225 atoms): 13 to 53 s each on 16 vCPUs (AMD EPYC).", "PBEsol single point on the perfect supercell in our DFT code (225 atoms): 41 s on 16 vCPUs (AMD EPYC).", "RPBE single point on the perfect supercell in our DFT code (225 atoms): 43 s on 16 vCPUs (AMD EPYC).", "r²SCAN stresses of the perfect crystal, for its volume, in our DFT code (3 atoms): 15 s on 8 vCPUs (AMD EPYC)."]}